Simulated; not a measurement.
{"formula": "ZnTi3N2", "space_group": "P6_3/mmc", "property": "plasma frequency and Fermi velocity", "method": {"name": "r²SCAN", "program": "The DFT code and BoltzTraP2 26.3.1", "known_error": "In our tests on 28 metals, its plasma frequencies missed the measured ones by 13% in the median and were mostly too high, most of all in the magnets Fe and FeSn, at 1.7 and 2.6 times the measured."}, "notes": ["BoltzTraP2 interpolated the bands from 880 irreducible k-points. The sums over the Fermi surface are at 300 K, without spin–orbit coupling. The plasma frequency is Drude's, unscreened. All electrons are taken to have one mean free path λ, which isn't calculated. Correlations that make electrons heavier are left out."], "structure": {"cell": {"a": 3.024, "c": 17.977}, "sites": [["Zn", "2b", 0, 0, 0.25], ["Ti", "2a", 0, 0, 0], ["Ti", "4f", "1/3", "2/3", 0.1281], ["N", "4f", "1/3", "2/3", 0.5699]], "relaxed_in": "r²SCAN", "starting_structure": "a calculated one, made by putting other elements into a structure from the Materials Project or the Crystallography Open Database and relaxing it with the learned potential PET-OMat"}, "values": {"plasma_frequency_eV": 2.63, "rms_fermi_velocity_1e5_m_per_s": 2.93, "resistivity_times_mean_free_path_1e-16_ohm_m2": 22.7, "lowest_plasma_frequency_eV": 2.61, "highest_plasma_frequency_eV": 2.66, "resistivity_times_mean_free_path_along_best_axis_1e-16_ohm_m2": 21.4, "resistivity_times_mean_free_path_along_worst_axis_1e-16_ohm_m2": 23.4}, "ground_state": {"method": "r²SCAN", "program": "dft", "energy_above_hull_meV_per_atom": 43, "magnetic_order": "none"}, "notes_on_the_results": {"notes": ["The plasma frequency is 2.61 eV in the ab plane and 2.66 along c, with a root mean square of 2.63.", "The resistivity times λ is 23.4 × 10⁻¹⁶ Ω m² in the ab plane and 21.4 along c, with a harmonic mean of 22.7."]}, "run_times": {"this_property": ["r²SCAN single point with band energies (12 atoms, 507 k-points, bands at 54 k-points): 24 s on 4 vCPUs (Intel Xeon).", "r²SCAN single point with band energies, 6 runs (12 atoms, 507 k-points): from 8 s (bands at 156 k-points) to 13 s (bands at 320 k-points) on 16 vCPUs (AMD EPYC), summing to 66 s.", "BoltzTraP2, band interpolation and Boltzmann transport, 4 runs (12 atoms, 7 bands): from 3 s (54 irreducible k-points) to 7 s (880 irreducible k-points) on 4 vCPUs (AMD EPYC), summing to 17 s.", "Together these used 20 vCPU-minutes."]}}